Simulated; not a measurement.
{"formula": "Sr7HfN6", "space_group": "Pbcn", "property": "band gap", "method": {"name": "HSE06, without phonons or spin–orbit coupling, but for the values that name the coupling", "program": "dft", "known_error": "In our tests on 150 semiconductors to which it gave 1 to 4 eV, HSE06 missed the measured gap by 0.3 eV on average, and was up to about 1 eV too narrow in ionic ones."}, "notes": ["The change that spin–orbit coupling makes to the gap is from HSE06 made self-consistent with it."], "values": {"band_gap_eV": 2.04, "gap_type": "direct", "valence_top_at": "Γ", "conduction_bottom_at": "Γ", "least_direct_gap_eV": 2.04, "band_gap_with_spin_orbit_eV": 2.04, "least_direct_gap_with_spin_orbit_eV": 2.04}, "structure": {"cell": {"a": 12.004, "b": 6.739, "c": 13.922}, "sites": [["Sr", "4c", 0, 0.0406, 0.25], ["Sr", "8d", 0.0377, 0.2279, 0.5148], ["Sr", "8d", 0.2151, 0.3906, 0.1153], ["Sr", "8d", 0.2338, 0.3392, 0.8707], ["Hf", "4c", 0, 0.5429, 0.25], ["N", "8d", 0.0743, 0.3592, 0.3482], ["N", "8d", 0.1236, 0.2725, 0.6959], ["N", "8d", 0.162, 0.0945, 0.995]], "relaxed_in": "r²SCAN", "starting_structure": "a calculated one from the Materials Project"}, "ground_state": {"method": "r²SCAN", "program": "dft", "energy_above_hull_meV_per_atom": 25, "band_gap_eV": 1.57, "band_gap_with_spin_orbit_eV": 1.57, "magnetic_order": "none"}, "run_times": {"this_property": ["HSE06 single point with band energies, 2 runs (56 atoms, 4 k-points): 44 s (bands at 1 k-point) and 2.1 min (bands at 7 k-points) on 32 vCPUs (AMD EPYC).", "HSE06+SOC single point with band energies (56 atoms, 4 k-points, bands at 1 k-point): 3.2 min on 32 vCPUs (Intel Xeon).", "Together these used 3.2 vCPU-hours."]}}